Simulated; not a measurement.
{"formula": "Li3VO4·8H2O", "space_group": "P1", "property": "quasiparticle band gap", "method": {"name": "G₀W₀ from r²SCAN with the DFT code's correction for the incomplete basis, without phonons or spin–orbit coupling", "program": "The DFT code, with the basis correction from", "known_error": "In our tests on 28 compounds of Ti, V or Cr, G₀W₀ from r²SCAN with the basis correction and the self-energy's diagonal alone missed 9 measured band gaps by 0.3 eV on average (by 6% in the median) and by 0.9 at worst, and was too wide in 7 and too narrow in 2. It lay from 0.27 eV below to 2.61 eV above the 19 measured optical gaps, which excitons can lower, and differed from them by 32% in the median. Spin–orbit coupling was included in 24 of those tests."}, "notes": ["Excitons absorb light below this gap: by some tens of meV in a covalent semiconductor, by up to several tenths of an eV in an oxide, and by 1 to 4 eV where molecular ions or separate groups, such as NO₂⁻ or VO₄³⁻, hold them.", "Coordinates of k are in the reciprocal axes of the conventional cell."], "caution": "Some of these results are doubtful; see the notes after them.", "values": {"band_gap_eV": 7.06, "gap_type": "direct, or nearly so", "valence_top_at": "zone-boundary point k = (0, 0.5, 0)", "conduction_bottom_at": "zone-boundary point k = (0, 0.5, 0)", "least_direct_gap_eV": 7.06, "numerical_error_eV": 0.25, "quasiparticle_weight_at_valence_top": 0.77, "quasiparticle_weight_at_conduction_bottom": 0.76, "gap_between_the_same_states_in_r²SCAN_eV": 4.52, "gap_between_the_same_states_with_bare_exchange_eV": null}, "structure": {"cell": {"a": 5.859, "b": 6.448, "c": 7.229, "alpha": 88.92, "beta": 89.54, "gamma": 88.95}, "sites": [["Li", "1a", 0, 0, 0], ["Li", "1a", 0.0929, 0.6165, 0.4833], ["Li", "1a", 0.5005, 0.1096, 0.7679], ["V", "1a", 0.5861, 0.4913, 0.2692], ["O", "1a", 0.0109, 0.4978, 0.7251], ["O", "1a", 0.0135, 0.911, 0.4967], ["O", "1a", 0.0862, 0.1641, 0.2063], ["O", "1a", 0.0871, 0.7135, 0.0332], ["O", "1a", 0.166, 0.1067, 0.7874], ["O", "1a", 0.4223, 0.5956, 0.4433], ["O", "1a", 0.523, 0.6169, 0.0643], ["O", "1a", 0.523, 0.2338, 0.25], ["O", "1a", 0.5633, 0.9733, 0.5354], ["O", "1a", 0.5668, 0.4042, 0.7547], ["O", "1a", 0.6655, -0.0041, 0.9816], ["O", "1a", 0.8719, 0.5117, 0.3106], ["H", "1a", 0.0373, 0.5794, 0.8374], ["H", "1a", 0.0469, 0.9996, 0.3866], ["H", "1a", 0.1147, 0.0334, 0.6757], ["H", "1a", 0.1188, 0.2533, 0.7661], ["H", "1a", 0.2513, 0.1968, 0.2172], ["H", "1a", 0.2521, 0.6789, 0.0523], ["H", "1a", 0.4992, 0.482, 0.6482], ["H", "1a", 0.4997, 0.8379, 0.5005], ["H", "1a", 0.538, 0.486, 0.8683], ["H", "1a", 0.541, 0.0693, 0.4269], ["H", "1a", 0.6115, 0.0846, 0.086], ["H", "1a", 0.6153, 0.8529, 0.0143], ["H", "1a", 0.8461, 0.9268, 0.5139], ["H", "1a", 0.8467, 0.4645, 0.73], ["H", "1a", 1.0018, 0.2916, 0.2442], ["H", "1a", 1.0032, 0.6399, 0.1337]], "relaxed_in": "r²SCAN+rVV10", "starting_structure": "a calculated one from the Materials Project"}, "ground_state": {"method": "r²SCAN+rVV10", "program": "dft", "energy_above_hull_meV_per_atom": 0, "band_gap_eV": 4.51, "magnetic_order": "none"}, "notes_on_the_results": {"notes": ["G₀W₀ starts from r²SCAN without rVV10, whose gap on this structure is 4.51 eV.", "Other k-points, in another valley or along a flat band, lie so near an edge in energy that whether the gap is direct is too close to tell. Taken at face value, the valence band is about as high at the zone-boundary point k = (0.5, 0.5, 0) as at the zone-boundary point k = (0, 0.5, 0), and the conduction band is about as high at the zone-boundary point k = (0.5, 0.5, 0.5) as at the zone-boundary point k = (0, 0.5, 0).", "In r²SCAN+rVV10 the valence-band top is at the zone-boundary point k = (0.5, 0.5, 0), where G₀W₀'s band is too near its own top to tell which is higher.", "In r²SCAN+rVV10 the conduction-band bottom is at the zone-boundary point k = (0.5, 0.5, 0), where G₀W₀'s band is too near its own bottom to tell which is lower.", "On 27 k-points, with the screening and the empty bands cut off at 100 eV, G₀W₀'s gap is an unconverged 7.43 eV between the final edge states. Extrapolating the mesh, from 8 and 27 points, changes that by 0.00 eV. The DFT code's own correction for the incomplete basis, taken from two further runs on that finer mesh, one without it and one with it and with the program's own choice of bands and screening cutoff, changes it by −0.37 eV. An edge lies between the mesh's points, where the correction is interpolated. The numerical error is about ±0.25 eV, mostly from the basis. The basis's share of that error isn't measured for this crystal, but is taken as 40% of the correction, and at least 0.25 eV.", "An edge lies at a k-point that only the coarser mesh has, so the gap with bare exchange isn't given.", "The compact d levels of V converge very slowly with the basis in GW, so where they form a band edge, the gap rests on the DFT code's correction for that basis, and may be off by a few tenths of an eV. Its accuracy isn't established for V, where the error may be larger.", "As is usual, this G₀W₀ takes only the self-energy's diagonal, and linearises the quasiparticle equation. The weights Z are from the runs without the basis correction.", "The DFT code gives the quasiparticle levels and their correction for the basis, and our own scripts extrapolate them in k-points and interpolate them onto a denser mesh of k-points."]}, "run_times": {"this_property": ["G₀W₀@r²SCAN quasiparticle energies with their ground state (32 atoms, 8 k-points, 675 bands, 100 eV screening cutoff): 62 s on 4 vCPUs (Intel Xeon).", "G₀W₀@r²SCAN quasiparticle energies with their ground state (32 atoms, 3×3×3 k-mesh, 675 bands, 100 eV screening cutoff): 47 s on 16 vCPUs (AMD EPYC).", "r²SCAN+rVV10 single point with band energies (32 atoms, 36 k-points, bands at 15 k-points): 7 s on 16 vCPUs (AMD EPYC).", "G₀W₀@r²SCAN quasiparticle energies without the basis correction, with their ground state (32 atoms, 3×3×3 k-mesh, 675 bands, 100 eV screening cutoff): 2.9 min on 4 vCPUs (Intel Xeon).", "G₀W₀@r²SCAN quasiparticle energies with the basis correction, with their ground state (32 atoms, 3×3×3 k-mesh, 404 bands, 100 eV screening cutoff): 3.0 min on 4 vCPUs (Intel Xeon).", "Together these used 42 vCPU-minutes."]}}